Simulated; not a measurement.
{"formula": "AgHgSbSe2", "space_group": "P2_1/m", "property": "Seebeck coefficient against doping and temperature", "of": {"carriers": "holes"}, "method": {"name": "Boltzmann equation at a constant relaxation time, on r²SCAN's bands with spin–orbit coupling and without rVV10", "program": "The DFT code and BoltzTraP2 26.3.1", "known_error": "In our tests on 18 doped crystals with gaps under 1 eV in r²SCAN, it missed 76 measured coefficients by 24 μV/K in the median, and nine in ten by under 100. Our checks add no k-points between the lines that a note describes, so a value can occasionally be off by several times what they show, above all where many bands cross near an edge, as in a supercell."}, "notes": ["Each mass is that of one parabolic band with as many holes and the same conductivity or Seebeck coefficient. Those are of the holes alone, and count the undoped crystal's own among them.", "The values without an axis are for grains of all orientations side by side. In so low a symmetry the axes are the conductivity's principal ones, which are found anew at each doping and temperature.", "While one sign of carrier conducts, the coefficient depends on how the relaxation time changes with energy, and not on its length. The second set of values has scattering in proportion to the density of states, which in doped crystals missed measurements by more, nearly always falling short, and sometimes had the wrong sign.", "Doping only moves the Fermi level in the static crystal's bands, which is crude at 10²¹ per cm³. Phonon drag and polarons are left out, and whether the crystal can be so doped or so heated isn't calculated.", "The remaining notes are on the crystal's structure and ground state.", "r²SCAN+rVV10 puts Cu's and Ag's filled d levels too high, so such a compound's gap is typically 0.6 to 1.1 eV too narrow, and can close."], "caution": "Some of these results are doubtful; see the notes after them.", "values": {"net_doping_per_cm3": [1e+18, 1e+19, 1e+20, 1e+21], "seebeck_coefficient_microvolt_per_K": {"300 K": [342, 196, 102, 51], "600 K": [-49, 128, 187, 95], "900 K": [-68, -32, 174, 127]}, "seebeck_coefficient_with_scattering_by_density_of_states_microvolt_per_K": {"300 K": [325, 145, -6, -8], "600 K": [181, 176, 55, 2], "900 K": [84, 92, 92, 21]}, "seebeck_coefficient_by_axis_microvolt_per_K": {"best conducting": {"300 K": [364, 190, 88, 69], "600 K": [-255, 248, 168, 117], "900 K": [-199, -167, 130, 149]}, "second": {"300 K": [281, 199, 127, 37], "600 K": [211, -36, 221, 76], "900 K": [174, 190, 214, 109]}, "third": {"300 K": [370, 216, 105, 31], "600 K": [138, 233, 175, 61], "900 K": [96, 120, 192, 90]}}, "conductivity_over_relaxation_time_1e18_per_ohm_m_s": {"300 K": [0.091, 0.84, 7.3, 48], "600 K": [1.0, 1.2, 6.5, 44], "900 K": [4.5, 4.5, 6.7, 40]}, "conductivity_over_relaxation_time_by_axis_1e18_per_ohm_m_s": {"best conducting": {"300 K": [0.16, 1.5, 12, 67], "600 K": [1.7, 1.7, 9.8, 65], "900 K": [8.5, 8.0, 8.9, 60]}, "second": {"300 K": [0.076, 0.67, 6.6, 59], "600 K": [1.1, 1.5, 6.8, 54], "900 K": [3.7, 4.0, 8.5, 48]}, "third": {"300 K": [0.033, 0.33, 3.5, 17], "600 K": [0.34, 0.48, 2.9, 15], "900 K": [1.3, 1.3, 2.5, 13]}}, "undoped_seebeck_coefficient_microvolt_per_K": {"300 K": -58, "600 K": -74, "900 K": -72}, "undoped_seebeck_coefficient_with_scattering_by_density_of_states_microvolt_per_K": {"300 K": 348, "600 K": 178, "900 K": 83}, "undoped_seebeck_coefficient_by_axis_microvolt_per_K": {"best conducting": {"300 K": -376, "600 K": -276, "900 K": -202}, "second": {"300 K": 278, "600 K": 201, "900 K": 172}, "third": {"300 K": null, "600 K": 120, "900 K": 93}}, "undoped_conductivity_over_relaxation_time_1e18_per_ohm_m_s": {"300 K": 0.032, "600 K": 1.0, "900 K": 4.5}, "undoped_conductivity_over_relaxation_time_by_axis_1e18_per_ohm_m_s": {"best conducting": {"300 K": 0.045, "600 K": 1.7, "900 K": 8.5}, "second": {"300 K": 0.04, "600 K": 1.0, "900 K": 3.7}, "third": {"300 K": 0.011, "600 K": 0.33, "900 K": 1.3}}, "undoped_carriers_of_each_sign_per_cm3": {"300 K": 2e+17, "600 K": 7.2e+18, "900 K": 3.6e+19}, "fermi_level_below_the_valence_band_top_eV": {"300 K": [-0.05, 0.02, 0.15, 0.34], "600 K": [-0.06, -0.03, 0.11, 0.32], "900 K": [-0.05, -0.04, 0.05, 0.29]}, "conductivity_mass_in_electron_masses": {"300 K": [0.33, 0.33, 0.38, 0.59], "600 K": [0.39, 0.39, 0.44, 0.63], "900 K": [0.5, 0.5, 0.52, 0.7]}, "seebeck_mass_in_electron_masses": {"300 K": [0.42, 0.43, 0.8, 1.7], "600 K": [0.69, 0.7, 0.95, 1.7], "900 K": [1.1, 1.1, 1.2, 1.6]}, "highest_power_factor_over_relaxation_time_1e10_W_per_m_K2_s": {"300 K": 13, "600 K": 40, "900 K": 65}, "doping_at_that_power_factor_per_cm3": {"300 K": 1e+21, "600 K": 1e+21, "900 K": 1e+21}, "seebeck_coefficient_at_that_power_factor_microvolt_per_K": {"300 K": 51, "600 K": 95, "900 K": 129}, "with_a_coefficient_of_at_least_100_microvolt_per_K": {"highest_power_factor_over_relaxation_time_1e10_W_per_m_K2_s": {"300 K": 8.2, "600 K": 39}, "doping_at_that_power_factor_per_cm3": {"300 K": 1e+20, "600 K": 8e+20}, "seebeck_coefficient_at_that_power_factor_microvolt_per_K": {"300 K": 100, "600 K": 101}}, "gap_of_these_bands_eV": 0.22}, "structure": {"cell": {"a": 5.651, "b": 5.695, "c": 8.904, "beta": 97.4}, "sites": [["Ag", "2e", 0.074, 0.25, 0.1286], ["Hg", "2e", 0.5443, 0.25, 0.0712], ["Sb", "2e", 0.2049, 0.25, 0.6331], ["Se", "2e", 0.8761, 0.25, 0.3958], ["Se", "2e", 0.9081, 0.25, 0.8275]], "relaxed_in": "r²SCAN+rVV10", "starting_structure": "a calculated one from the Alexandria database"}, "ground_state": {"method": "r²SCAN+rVV10", "program": "dft", "energy_above_hull_meV_per_atom": 128, "magnetic_order": "none"}, "notes_on_the_results": {"notes": ["The undoped crystal's own electrons and holes change the coefficient by 10 μV/K or more up to 10¹⁸ per cm³ at 300 K, up to 10¹⁹ at 600 K and up to 10²⁰ at 900 K, and the second set's often at heavier doping and lower temperature too. Those values, of which some even have their sign reversed, hang on the gap, and on giving electrons and holes the same relaxation time. r²SCAN usually makes a gap too narrow. HSE06 gives these bands a gap of 0.33 eV.", "The bands have a gap of 0.22 eV, against a gap of 0.29 eV without spin–orbit coupling.", "Within 0.3 eV of their top, the valence bands have maxima at the zone-boundary point k = (0, 0, 0.5) (one valley) and at a point near k = (0.5, 0.4, −0.5) (2 valleys, 0.15 eV lower). Here k is in the reciprocal axes of the conventional cell. Valleys with a barrier of under 15 meV between them count as one. Where two bands cross, the interpolation can make the crossing look like a valley.", "The sums count the calculated bands' states within 1.2 eV of the band edges, with BoltzTraP2's limit on the Fermi function's argument (fd._FD_XMAX) set to 60. For the second set, our script finds the mean squared velocity at each energy in bins of 0.005 meV, on up to eight randomly shifted k-meshes.", "BoltzTraP2 interpolated the bands from 3,440 k-points that symmetry leaves distinct, and misses further points near the edges by about 1 meV. The crystal's lattice planes lie up to 8.8 Å apart, so each k-point near a band edge was put on a line of 16 across the zone, at right angles to those planes. As a check, the sums were repeated with lines of half as many, and with a Fourier series that is smoother from one line to the next, and on a coarser mesh of the interpolated bands, each time with other random shifts. That changes the given tables of Seebeck coefficients and conductivities by 5% or less, with a coefficient's size taken as at least 86 μV/K and at most 500. Any that it changes by over 5%, or doesn't give, is null, as is an axis's coefficient wherever its conductivity is. So is any mass or power factor that rests on one, or itself changes by over 10%, or whose best doping isn't settled.", "The undoped values hang on the gap, and the coefficient above all on the assumption that electrons and holes have the same relaxation time. At 300, 600 and 900 K the two sets disagree even in its sign, so the bands alone don't settle it.", "The highest power factor is sought among the dopings of 10¹⁷ to 10²¹ per cm³ that give the coefficient the carriers' own sign, and leave the Fermi level within 0.5 eV of the gap. At 300 and 600 K it is still rising at one of those limits. At 300 and 600 K its coefficient is under 100 μV/K in size, so the carriers' own conduction of heat would leave a poor thermoelectric.", "The remaining notes are on the crystal's structure and ground state.", "Started from a learned potential's guess instead, DFT relaxes the crystal into another form, with space group P2_1/m and 24.63 Å³ per atom, which is 86 meV per atom lower, and which the energy above the hull doesn't count."]}, "run_times": {"this_property": ["r²SCAN single point, 2 runs (10 atoms): 13 s (36 k-points) and 26 s (140 k-points) on 4 vCPUs (AMD EPYC).", "r²SCAN single point with band energies, 3 runs (10 atoms, 90 k-points): from 22 s (bands at 160 k-points) to 43 s (bands at 83 k-points) on 4 vCPUs, summing to 90 s.", "r²SCAN+SOC single point with band energies (10 atoms, 60 k-points, bands at 45 k-points): 1.7 min on 4 vCPUs (Intel Xeon Platinum 8488C).", "r²SCAN+SOC single point with band energies, 3 runs (10 atoms, 60 k-points): from 45 s (bands at 115 k-points) to 61 s (bands at 128 k-points) on 16 vCPUs (AMD EPYC), summing to 2.7 min.", "r²SCAN+SOC single point with band energies, 3 runs (10 atoms, 60 k-points): from 4 s (bands at 128 k-points) to 5 s (bands at 132 k-points) on one H100 GPU, summing to 12 s.", "r²SCAN+SOC single point with band energies, 12 runs (10 atoms, 60 k-points): from 87 s to 3.1 min (both of those: bands at 224 k-points) on 16 vCPUs (Intel Xeon), summing to 25 min.", "BoltzTraP2, band interpolation and Boltzmann transport, 3 runs (10 atoms, 10 bands): from 94 s (2,401 irreducible k-points) to 3.2 min (3,440 irreducible k-points) on 16 vCPUs, summing to 7.6 min.", "BoltzTraP2, band interpolation and Boltzmann transport (10 atoms, 10 bands, 3,440 irreducible k-points): 1.8 min on 4 vCPUs (Intel Xeon).", "BoltzTraP2, band interpolation and search for valleys (10 atoms, 10 bands, 757 irreducible k-points): 22 s on 4 vCPUs (AMD EPYC).", "Together these used 9.7 vCPU-hours and 12 s of an H100."]}}